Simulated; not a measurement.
{"material": "AlAs/ZnSe on GaAs(110)", "family": "junctions between semiconductors of different families", "design": {"substrate": "GaAs", "face": "110", "first": "AlAs", "second": "ZnSe"}, "junction": "AlAs/ZnSe on GaAs(110)", "substrate": "GaAs", "face": "110", "method": "VASP. Each layer is strained to the substrate's lattice and relaxed in r²SCAN+rVV10. Its band edges are HSE06's, plus the shift that spin–orbit coupling gives the valence edge in r²SCAN. A superlattice of the two, relaxed in r²SCAN, lines them up. An alloy's conduction edge is the centre of its lowest unfolded valley.", "check_against_measurements": {"summary": "Against 14 measured junctions between families, the barrier for holes missed by 0.38 eV on average and by up to 0.75. Ten have germanium or its tin alloy as one side, six of them from one laboratory, and all ten steps came out too large in size. Only two join a III–V to a II–VI, and both came out about 0.2 eV too small. The other two, with silicon and copper chloride, came out 0.6 eV too small, and silicon-rich layers were left out of these rules after that was seen. Ten were measured on (001), where the offset depends on the interface's make-up, and all were calculated on (110). Barriers for electrons missed by 0.34 on average, their changes were no better than predicting none, and the gaps weren't scored.", "properties": {"barrier for holes": {"bar": "missed, with values 0.38 eV off on average against a bar of 0.34, though its error in a change is 0.17 where predicting no change has 0.49", "least_change_taken_as_resolved": "0.65 eV"}}, "failed": {"barrier for electrons": "an error in a change of 0.34 eV, against a bar of 0.17 and 0.33 for predicting no change"}}, "limits": "The atoms are at rest and the interfaces abrupt. Each layer is taken as coherent and uniform, whether or not it could be grown so. This method's gaps are mostly too small, by up to about 0.3 eV in cubic III–V compounds, 0.5 in cubic II–VI ones and 0.9 in ZnO, so it can close a narrow gap that is really open. Real interfaces between families mix and dope each other, which is left out.", "definition": "A barrier is the step in energy that a carrier meets in passing from the first layer into the second, as the mean of the superlattice's two interfaces. For electrons it is the second layer's conduction edge less the first's, and for holes the first layer's valence edge less the second's.", "barriers_eV": {"HSE06": {"electrons": -0.18, "holes": 0.556}, "HSE06 with spin–orbit coupling": {"electrons": -0.18, "holes": 0.528}}, "alignment_as_calculated": "of type II, with electrons in the second layer and holes in the first, whose edges lie 1.79 eV apart, though its smaller barrier is near enough to zero for the method's error to change the type", "first_layer": {"material": "AlAs", "cell": "four atoms", "unstrained_a_by_Vegards_law_A": 5.665, "mean_strain_in_plane_percent": -0.25, "strain_along_growth_axis_percent": 0.19, "mean_tensile_stress_in_plane_GPa": -0.4, "mean_bond_lengths_A": {"Al–As": 2.451}, "band_gap_eV": {"HSE06": 2.063, "HSE06 with spin–orbit coupling": 1.969}, "HSE06_valleys_above_conduction_edge_eV": {"X": [0.01, 0.01, -0.0], "Δ": [0.16, 0.16, 0.15], "L": [0.86, 0.86, 0.82, 0.82], "Γ": [0.85]}, "r2SCAN_splitting_of_top_two_valence_bands_eV": 0.02, "structure_before_relaxing": {"cell_A": [[3.996, 0.0, 0.0], [0.0, 5.651, 0.0], [0.0, 0.0, 4.012]], "symbols": ["Al", "As", "Al", "As"], "positions_A": [[0.0, 0.0, 1.003], [0.0, 1.413, 3.009], [1.998, 2.826, 3.009], [1.998, 4.238, 1.003]]}, "structure_after_relaxing": {"cell_A": [[3.996, 0.0, 0.0], [0.0, 5.651, 0.0], [0.0, 0.0, 4.013]], "symbols": ["Al", "As", "Al", "As"], "positions_A": [[-0.0, 0.001, 1.003], [0.0, 1.411, 3.01], [1.998, 2.827, 3.01], [1.998, 4.237, 1.003]]}}, "second_layer": {"material": "ZnSe", "cell": "four atoms", "unstrained_a_by_Vegards_law_A": 5.647, "mean_strain_in_plane_percent": 0.07, "strain_along_growth_axis_percent": -0.04, "mean_tensile_stress_in_plane_GPa": 0.1, "mean_bond_lengths_A": {"Zn–Se": 2.446}, "band_gap_eV": {"HSE06": 2.44, "HSE06 with spin–orbit coupling": 2.318}, "HSE06_valleys_above_conduction_edge_eV": {"Γ": [-0.0], "L": [1.22, 1.22, 1.23, 1.23], "X": [1.39, 1.39, 1.39], "Δ": [1.51, 1.51, 1.51]}, "r2SCAN_splitting_of_top_two_valence_bands_eV": 0.003, "structure_before_relaxing": {"cell_A": [[3.996, 0.0, 0.0], [0.0, 5.651, 0.0], [0.0, 0.0, 3.991]], "symbols": ["Zn", "Se", "Zn", "Se"], "positions_A": [[0.0, 0.0, 0.998], [0.0, 1.413, 2.994], [1.998, 2.826, 2.994], [1.998, 4.238, 0.998]]}, "structure_after_relaxing": {"cell_A": [[3.996, 0.0, 0.0], [0.0, 5.651, 0.0], [0.0, 0.0, 3.991]], "symbols": ["Zn", "Se", "Zn", "Se"], "positions_A": [[0.0, 0.0, 0.998], [0.0, 1.413, 2.994], [1.998, 2.826, 2.994], [1.998, 4.238, 0.998]]}}, "superlattice_before_relaxing": {"cell_A": [[3.996, 0.0, 0.0], [0.0, 5.651, 0.0], [0.0, 0.0, 32.019]], "symbols": ["Al", "As", "Al", "As", "Al", "As", "Al", "As", "Al", "As", "Al", "As", "Al", "As", "Al", "As", "Zn", "Se", "Zn", "Se", "Zn", "Se", "Zn", "Se", "Zn", "Se", "Zn", "Se", "Zn", "Se", "Zn", "Se"], "positions_A": [[0.0, 0.001, 1.003], [0.0, 1.411, 3.01], [1.998, 2.827, 3.01], [1.998, 4.237, 1.003], [0.0, 0.001, 5.017], [0.0, 1.411, 7.023], [1.998, 2.827, 7.023], [1.998, 4.237, 5.017], [0.0, 0.001, 9.03], [0.0, 1.411, 11.037], [1.998, 2.827, 11.037], [1.998, 4.237, 9.03], [0.0, 0.001, 13.044], [0.0, 1.411, 15.05], [1.998, 2.827, 15.05], [1.998, 4.237, 13.044], [0.0, 0.0, 17.051], [0.0, 1.413, 19.047], [1.998, 2.826, 19.047], [1.998, 4.238, 17.051], [0.0, 0.0, 21.043], [0.0, 1.413, 23.038], [1.998, 2.826, 23.038], [1.998, 4.238, 21.043], [0.0, 0.0, 25.034], [0.0, 1.413, 27.03], [1.998, 2.826, 27.03], [1.998, 4.238, 25.034], [0.0, 0.0, 29.025], [0.0, 1.413, 31.021], [1.998, 2.826, 31.021], [1.998, 4.238, 29.025]]}, "superlattice_after_relaxing": {"cell_A": [[3.996, 0.0, 0.0], [0.0, 5.651, 0.0], [0.0, 0.0, 32.019]], "symbols": ["Al", "As", "Al", "As", "Al", "As", "Al", "As", "Al", "As", "Al", "As", "Al", "As", "Al", "As", "Zn", "Se", "Zn", "Se", "Zn", "Se", "Zn", "Se", "Zn", "Se", "Zn", "Se", "Zn", "Se", "Zn", "Se"], "positions_A": [[0.0, 0.018, 1.051], [0.0, 1.488, 3.007], [1.998, 2.907, 3.019], [1.998, 4.287, 1.009], [-0.0, 0.074, 5.015], [-0.0, 1.484, 7.021], [1.998, 2.899, 7.032], [1.998, 4.309, 5.029], [-0.0, 0.074, 9.026], [-0.0, 1.484, 11.029], [1.998, 2.9, 11.042], [1.998, 4.31, 9.037], [-0.0, 0.082, 13.037], [-0.0, 1.463, 15.046], [1.998, 2.844, 15.003], [1.998, 4.315, 13.05], [-0.0, 0.014, 16.967], [-0.0, 1.328, 19.046], [1.998, 2.736, 19.04], [1.998, 4.19, 17.046], [-0.0, -0.076, 21.044], [-0.0, 1.337, 23.04], [1.998, 2.75, 23.029], [1.998, 4.161, 21.03], [0.0, -0.076, 25.036], [0.0, 1.335, 27.039], [1.998, 2.749, 27.025], [1.998, 4.162, 25.028], [0.0, -0.089, 29.029], [0.0, 1.363, 31.026], [1.998, 2.839, 31.105], [1.998, 4.153, 29.024]]}, "run_times": ["r²SCAN+rVV10 relaxation of a strained layer in VASP, 2 runs (4 atoms): 47 to 49 s each on 16 vCPUs (AMD EPYC, Intel Xeon).", "r²SCAN and HSE06 levels of a strained layer in VASP, 2 runs (4 atoms): 58 to 163 s each on 16 vCPUs (AMD EPYC).", "r²SCAN levels of a strained layer, without and with spin–orbit coupling, in VASP, 2 runs (4 atoms): 23 to 51 s each on 16 vCPUs (AMD EPYC).", "r²SCAN relaxation of the superlattice in VASP (32 atoms): 748 s on 16 vCPUs (AMD EPYC)."]}